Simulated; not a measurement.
{"formula": "RbSrFe2Br8", "space_group": "P1", "property": "Bader charges", "method": {"name": "r²SCAN+U+rVV10 (U = 2.5 eV on Fe), with Bader's analysis of the density", "program": "our DFT code", "known_error": "In our tests on over 100 crystals, our DFT code's and VASP's mean charges of an element differed by 0.01 e in the median, and by about 0.3 e at most, in perchlorates, where our DFT code's match a calculation with all the electrons."}, "notes": ["Sites are numbered by element in the order of the structure's list, and are given only where an element's atoms differ by 0.05 e or more.", "A Bader charge is not an oxidation state: in a salt it's usually smaller, and in an alloy it also counts how the atoms share the space.", "Our own script averages the atoms' charges, and gives any maximum of the density on a bond between two like atoms of a non-metal or metalloid to those atoms.", "The remaining notes are on the crystal's structure and ground state.", "In our tests on five chlorides and bromides, the gap in r²SCAN with a U was up to 1.5 eV too narrow.", "r²SCAN+U+rVV10 can choose the wrong magnetic order, or give one to a crystal that really has none.", "With a U, an order of the d orbitals can distort a crystal far more than it really does."], "structure": {"cell": {"a": 6.159, "b": 6.469, "c": 11.21, "alpha": 86.59, "beta": 86.35, "gamma": 65.02}, "sites": [["Rb", "1a", 0, 0, 0], ["Sr", "1a", 0.9294, 0.095, 0.4636], ["Fe", "1a", 0.2436, 0.3649, 0.2288], ["Fe", "1a", 0.624, 0.5868, 0.7195], ["Br", "1a", 0.1789, 0.7525, 0.2735], ["Br", "1a", 0.2375, 0.8899, 0.7015], ["Br", "1a", 0.3925, 0.243, 0.0293], ["Br", "1a", 0.4342, 0.1113, 0.4034], ["Br", "1a", 0.5923, 0.238, 0.7035], ["Br", "1a", 0.765, 0.6067, 0.9037], ["Br", "1a", 0.8257, 0.3922, 0.2388], ["Br", "1a", 0.8957, 0.5851, 0.5594]], "relaxed_in": "r²SCAN+U+rVV10 (U = 2.5 eV on Fe)", "starting_structure": "a calculated one from the Alexandria database"}, "values": {"mean_charges_e": {"Rb": 0.87, "Sr": 1.61, "Fe": 1.31, "Br": -0.64}, "charges_of_unlike_sites_e": {"Fe1": 1.2, "Fe2": 1.42, "Br1": -0.7, "Br2": -0.6, "Br3": -0.69, "Br4": -0.72, "Br5": -0.57, "Br6": -0.53, "Br7": -0.7, "Br8": -0.59}, "mean_basin_volumes_Å3": {"Rb": 29.9, "Sr": 19.7, "Fe": 13.1, "Br": 39.9}}, "ground_state": {"method": "r²SCAN+U+rVV10", "program": "our DFT code", "energy_above_hull_meV_per_atom": 54, "magnetic_order": "antiferromagnetic"}, "notes_on_the_results": {"notes": ["The basins leave out 2% of the cell, where the density is under 0.001 electrons per bohr³.", "The remaining notes are on the crystal's structure and ground state.", "The crystal's relaxation began in space group P-3 with 12 atoms in the primitive cell, and didn't keep that symmetry."]}, "run_times": {"this_property": ["Our DFT code, r²SCAN+U+rVV10 single point with Bader charges (24 atoms, 54 k-points, spin-polarised): 67 s on 16 vCPUs (AMD EPYC)."]}}